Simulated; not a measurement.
{"formula": "Y3Cu2Ga", "space_group": "P4/mmm", "property": "plasma frequency and Fermi velocity", "method": {"name": "r²SCAN", "program": "The DFT code and BoltzTraP2 26.3.1", "known_error": "In our tests on 28 metals, its plasma frequencies missed the measured ones by 13% in the median and were mostly too high, most of all in the magnets Fe and FeSn, at 1.7 and 2.6 times the measured."}, "notes": ["BoltzTraP2 interpolated the bands from 371 irreducible k-points. The sums over the Fermi surface are at 300 K, without spin–orbit coupling. The plasma frequency is Drude's, unscreened. All electrons are taken to have one mean free path λ, which isn't calculated. Correlations that make electrons heavier are left out."], "caution": "The crystal's structure or ground state is in some doubt; see the notes after the results.", "structure": {"cell": {"a": 3.485, "c": 10.602}, "sites": [["Y", "1a", 0, 0, 0], ["Y", "2g", 0, 0, 0.3263], ["Cu", "2h", 0.5, 0.5, 0.1647], ["Ga", "1d", 0.5, 0.5, 0.5]], "relaxed_in": "r²SCAN", "starting_structure": "a calculated one from the Alexandria database"}, "values": {"plasma_frequency_eV": 3.71, "rms_fermi_velocity_1e5_m_per_s": 4.13, "resistivity_times_mean_free_path_1e-16_ohm_m2": 16.0, "lowest_plasma_frequency_eV": 3.34, "highest_plasma_frequency_eV": 3.88, "resistivity_times_mean_free_path_along_best_axis_1e-16_ohm_m2": 14.9, "resistivity_times_mean_free_path_along_worst_axis_1e-16_ohm_m2": 18.5}, "ground_state": {"method": "r²SCAN", "program": "dft", "energy_above_hull_meV_per_atom": 51, "magnetic_order": "none"}, "notes_on_the_results": {"notes": ["The plasma frequency is 3.88 eV in the ab plane and 3.34 along c, with a root mean square of 3.71. On their own k-mesh, these sums have 0.66 states per eV and atom at the Fermi level.", "The resistivity times λ is 14.9 × 10⁻¹⁶ Ω m² in the ab plane and 18.5 along c, with a harmonic mean of 16.0.", "The remaining notes are on the crystal's structure and ground state.", "Another structure of this formula, one from Alexandria in space group P-3m1, lies 8 meV per atom below the crystal."]}, "run_times": {"this_property": ["r²SCAN single point with band energies, 2 runs (6 atoms, 384 k-points): 12 s (bands at 164 k-points) and 13 s (bands at 72 k-points) on 4 vCPUs (AMD EPYC).", "r²SCAN single point with band energies, 3 runs (6 atoms, 384 k-points): from 7 s to 9 s (both of those: bands at 320 k-points) on 16 vCPUs (AMD EPYC), summing to 24 s.", "BoltzTraP2, band interpolation and Boltzmann transport, 3 runs (6 atoms, 6 bands): from 4 s (72 irreducible k-points) to 5 s (371 irreducible k-points) on 4 vCPUs (AMD EPYC), summing to 13 s.", "Together these used 8.9 vCPU-minutes."]}}